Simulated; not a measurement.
{"property": "hyperfine couplings of a paramagnetic defect, as ESR and ENDOR would see them", "host": "monoclinic HfO₂", "formula": "HfO2", "defect": "Pd on a site of Hf", "symbol": "Pd_Hf", "charge": -3, "spin_S": "1/2", "method": "Every coupling is calculated by DFT, and not measured, in the plane-wave PAW program VASP 6.6.1 (a patched build), with the tensors as in Szász, Hornos, Marsman and Gali (Phys. Rev. B 88, 075202). Each is under its method's name: the screened hybrid HSE06; DD-PBE0, an unscreened hybrid with a share of 1/ε∞ = 0.22 of exact exchange (with ε∞ from r²SCAN in our DFT code); the meta-GGA r²SCAN; or the GGA PBEsol. With less exact exchange a trapped carrier tends to spread further. The cell has 144 sites, on r²SCAN's lattice from our DFT code, with the Γ point alone, a cutoff of 400 eV and the PAW files Hf_sv, O and Pd_sv_GW. The starting structure and the spin came from an earlier search over sites, shapes and spins, in r²SCAN and HSE06 in our DFT code. HSE06 relaxed it at that spin, aiming at forces under 0.05 eV/Å. Each method was then made self-consistent at that one structure and spin, from HSE06's orbitals. The contact term includes VASP's perturbative term for the core's polarisation at O and Pd, which VASP finds with a GGA's potential in every method. It leaves out the frozen core's polarisation at Hf. No quadrupole coupling is given for Pd and Hf, as the field gradient there depends too much on the PAW file or on spin–orbit coupling. The calculation is scalar-relativistic, with no spin–orbit coupling, and so has no g shift and no orbital term. It has no vibrations either. Nuclear spins, moments and abundances are from EasySpin's table, after Stone (IAEA INDC(NDS)-0658 and 0650).", "lab_check": "For transition-metal guests' own nuclei, the method missed its check against 28 measured couplings: HSE06's median error in a coupling's size was 39%, with 8 within 30%. DD-PBE0's was 39%, r²SCAN's 51% and PBEsol's 48%. Even the 16 d³ and d⁵ ions of V to Fe, which have little orbital moment, were all too small in size in HSE06, by 30 to 57%. The 5 d⁷ and d⁸ ions of Co, Ni and Cu, whose orbital term is left out, were all too large, by 15 to 216%. For nuclei other than transition-metal guests' own, the method passed its check against 73 measured couplings of 45 centres: HSE06's median error in a coupling's size was 7%, with 65 within 30%. DD-PBE0's was 7%, r²SCAN's 10% and PBEsol's 19%. HSE06's median error in 16 measured quadrupole couplings' sizes was 8%, and 58 of 71 centres had the point group of their source's model. Signs weren't checked, and many of the measured values were read from abstracts or from others' tables. Another 8 measured centres have no finished calculation.", "known_error": "In tests in HSE06 on a few centres, the largest coupling of the atom with the most spin changed by up to 7% in a cell twice as large (5 centres, in SiC, AlN, Si₃N₄ and HfO₂), by up to 3% with a higher cutoff and finer grids (9 centres), and by under 1% when relaxed further (10). In the first two of those tests, weaker couplings changed by up to 11% and 6%. All of those were at the Γ point. For five more centres in smaller cells of InGaZnO₄, In₂O₃ and ZnO, three of them at a mean-value point, the higher cutoff and finer grids changed none by over 4%. In narrower gaps the spin reaches further, and the errors are larger: for Se⁺ in Si, in PBEsol, 512 sites on a mesh changed the nearest Si's coupling by about 20%, and a weaker one by over a factor of two. Each PAW file was tested on a few small radicals or free ions, against all-electron X2C in PySCF in the same functional, with the coupling's operator by our own code. Each isotope below has VASP's error in a for the worst test with s-like spin, and for the worst with pure p or d spin, whose a comes from polarisation alone, where there was such a test. Those errors are percentages of the all-electron HSE06 value, and a positive one lies on the side away from zero. With p or d spin, much of r²SCAN's and PBEsol's difference from HSE06 in a is this error in the core's treatment, so b and the atoms' spins compare the functionals more fairly. The field gradients weren't tested in that way. Quadrupole couplings of B, Zn, Ga, Ge and In may be somewhat off. Searching 47 defects again, with three times the random moves, found a state that was over 0.1 eV lower at 5 of their 154 stable charges (3%), all in oxides.", "definitions": "Couplings are for H = S·A·I, with the state's whole spin S, and include the sign of the isotope's magnetic moment. The isotropic part a is the contact term. The axial part b is half of the dipolar principal value of largest size, so an axial tensor has a + 2b along its axis and a − b across it. At g = 2, 28.0 MHz splits a line by 1 mT. Vzz is the electric field gradient's principal value of largest size, and η is |Vxx − Vyy|/|Vzz|. In the methods other than HSE06, b and Vzz are from the principal values whose axes lie nearest to HSE06's. An atom's spin is the net spin, in electrons, of all the space that is nearer to it than to any other atom, so a vacancy's is shared among its neighbours. The parts by angular momentum are those within its PAW sphere, which misses much of a diffuse orbital and can take in some of a neighbour's. Places are in Å from the defect's middle. They and the axes are in the Cartesian frame of the primitive cell below. A small v is a vacancy.", "notes": ["Spin lies in the d shell of Pd. Except in high-spin d⁵ and octahedral d³, the missing orbital term can change its couplings by up to a factor of three, or even their sign."], "structure_in_HSE06": {"in_words": "One Pd lies 0.72 Å from a 7-fold site of Hf, with 4 O at 2.09 to 2.26 Å.", "atoms_as_element_x_y_z_spin": ["Pd 0.00 0.00 0.00 0.77", "O 0.90 -1.88 0.02 0.04", "O -1.04 1.61 -0.90 0.04", "O 1.63 1.03 0.95 0.05", "O -1.55 -1.23 -1.09 0.07", "Hf 0.20 -2.22 -1.88 0.00", "O 0.48 -0.72 2.81 0.00", "O -1.50 1.64 1.94 0.00"]}, "spin_on_all_atoms_by_element": {"HSE06": {"Hf": 0.02, "O": 0.21, "Pd": 0.77}, "DD-PBE0": {"Hf": 0.02, "O": 0.21, "Pd": 0.76}, "r²SCAN": {"Hf": 0.03, "O": 0.23, "Pd": 0.74}, "PBEsol": {"Hf": 0.05, "O": 0.28, "Pd": 0.67}}, "isotopes": {"¹⁰⁵Pd": {"I": "5/2", "γ/2π_MHz/T": -1.959, "Q_barn": 0.66, "natural_abundance_percent": 22.33, "tests_on_radicals": {"with pure d spin": {"all_electron_a_in_HSE06_MHz": 134, "VASP's_error_percent": {"HSE06": 2, "r²SCAN": 11, "PBEsol": 0}}}}, "¹⁷O": {"I": "5/2", "γ/2π_MHz/T": -5.774, "Q_barn": -0.0256, "natural_abundance_percent": 0.038, "tests_on_radicals": {"with s-like spin": {"all_electron_a_in_HSE06_MHz": -275, "VASP's_error_percent": {"HSE06": 3, "r²SCAN": 15, "PBEsol": 6}}, "with pure p spin": {"all_electron_a_in_HSE06_MHz": -58.8, "VASP's_error_percent": {"HSE06": 5, "r²SCAN": 69, "PBEsol": 19}}, "VASP's_error_in_b_in_HSE06_percent": 2}}, "¹⁷⁷Hf": {"I": "7/2", "γ/2π_MHz/T": 1.728, "Q_barn": 3.37, "natural_abundance_percent": 18.6, "tests_on_radicals": {"with pure d spin": "none", "with s-like spin": {"all_electron_a_in_HSE06_MHz": 511, "VASP's_error_percent": {"HSE06": 10, "r²SCAN": 10, "PBEsol": 12}}, "VASP's_error_in_b_in_HSE06_percent": -7}}}, "about_the_shells": "No symmetry was imposed on the runs. The approximate point group has those of the crystal's operations that keep the nearby atoms within 0.07 Å (0.2 Å in a flexible network, if its bonds match), and the main spins and their couplings within 15%, in HSE06 or on a mesh if one was run. Spins and tensors are averaged over it, since the supercell and its k-point often have less symmetry than the defect. Where they split like nuclei by more than that, the group found is too low. A shell is the nuclei of one element that lie about as far from the defect's middle and whose principal values match within about 5% of the largest, by symmetry or by chance. Its values are their mean, and its place, neighbours and axis are those of one of them. Only the defect's own atoms, those with the most spin and the most strongly coupled are given, and none that lies nearly as close to the defect's image in the next cell. The values are for one frozen structure, whose spin can be gathered on fewer atoms than ESR finds. A real centre that hops or tunnels between like distortions shows their average, and one on another of the host's sites may differ.", "approximate_point_group": "C1", "shells": [{"nucleus": "¹⁰⁵Pd", "count": 1, "role": "the defect's own and the one with the most spin in HSE06", "place_Å": "0.00 0.00 0.00", "neighbours": "4 O at 2.09 to 2.26 Å", "spin_on_each_atom": {"HSE06": 0.77, "DD-PBE0": 0.763, "r²SCAN": 0.736, "PBEsol": 0.674}, "spin_in_its_sphere_in_HSE06": {"s": -0.002, "d": 0.773}, "isotropic_a_MHz": {"HSE06": 143, "DD-PBE0": 139, "r²SCAN": 171, "PBEsol": 81.8}, "core's_part_of_a_in_HSE06_MHz": 27.6, "axial_b_MHz": {"HSE06": 44.1, "DD-PBE0": 43.9, "r²SCAN": 40.4, "PBEsol": 39.9}, "principal_values_in_HSE06_MHz": [231, 104, 93.4], "axis_of_b_in_HSE06": "-0.46 -0.03 0.89"}, {"nucleus": "¹⁷O", "count": 1, "place_Å": "-1.55 -1.23 -1.09", "from_the_nearest_atom_with_the_most_spin_Å": 2.26, "neighbours": "3 Hf at 2.11 to 2.16 Å and 1 Pd at 2.26 Å", "spin_on_each_atom": {"HSE06": 0.069, "DD-PBE0": 0.071, "r²SCAN": 0.075, "PBEsol": 0.084}, "spin_in_its_sphere_in_HSE06": {"s": 0.006, "p": 0.056}, "isotropic_a_MHz": {"HSE06": -54.4, "DD-PBE0": -54.2, "r²SCAN": -57.6, "PBEsol": -52.5}, "core's_part_of_a_in_HSE06_MHz": 9.04, "axial_b_MHz": {"HSE06": -11.9, "DD-PBE0": -12.1, "r²SCAN": -12.7, "PBEsol": -13.4}, "principal_values_in_HSE06_MHz": [-78.2, -42.7, -42.3], "axis_of_b_in_HSE06": "0.66 0.53 0.53", "quadrupole_coupling_eQVzz/h_MHz": {"HSE06": 1.34, "DD-PBE0": 1.33, "r²SCAN": 1.27, "PBEsol": 1.34}, "η_in_HSE06": 0.77}, {"nucleus": "¹⁷O", "count": 1, "place_Å": "1.63 1.03 0.95", "from_the_nearest_atom_with_the_most_spin_Å": 2.15, "neighbours": "2 Hf at 1.95 to 2.02 Å and 1 Pd at 2.15 Å", "spin_on_each_atom": {"HSE06": 0.052, "DD-PBE0": 0.053, "r²SCAN": 0.059, "PBEsol": 0.066}, "spin_in_its_sphere_in_HSE06": {"s": 0.006, "p": 0.036}, "isotropic_a_MHz": {"HSE06": -56.8, "DD-PBE0": -56.5, "r²SCAN": -58.8, "PBEsol": -53.2}, "core's_part_of_a_in_HSE06_MHz": 5.51, "axial_b_MHz": {"HSE06": -7.86, "DD-PBE0": -8.01, "r²SCAN": -8.84, "PBEsol": -9.46}, "principal_values_in_HSE06_MHz": [-72.5, -49.1, -48.8], "axis_of_b_in_HSE06": "0.79 0.42 0.44", "quadrupole_coupling_eQVzz/h_MHz": {"HSE06": -1.13, "DD-PBE0": -1.15, "r²SCAN": -1.21, "PBEsol": -1.51}, "η_in_HSE06": 0.21}, {"nucleus": "¹⁷O", "count": 1, "place_Å": "0.90 -1.88 0.02", "from_the_nearest_atom_with_the_most_spin_Å": 2.09, "neighbours": "2 Hf at 1.94 to 2.05 Å and 1 Pd at 2.09 Å", "spin_on_each_atom": {"HSE06": 0.042, "DD-PBE0": 0.042, "r²SCAN": 0.047, "PBEsol": 0.053}, "spin_in_its_sphere_in_HSE06": {"s": 0.005, "p": 0.029}, "isotropic_a_MHz": {"HSE06": -46.0, "DD-PBE0": -45.8, "r²SCAN": -47.7, "PBEsol": -43.6}, "core's_part_of_a_in_HSE06_MHz": 4.46, "axial_b_MHz": {"HSE06": -6.65, "DD-PBE0": -6.78, "r²SCAN": -7.45, "PBEsol": -7.93}, "principal_values_in_HSE06_MHz": [-59.3, -39.5, -39.2], "axis_of_b_in_HSE06": "-0.40 0.89 0.23", "quadrupole_coupling_eQVzz/h_MHz": {"HSE06": -1.49, "DD-PBE0": -1.52, "r²SCAN": -1.56, "PBEsol": -2.01}, "η_in_HSE06": 0.49}, {"nucleus": "¹⁷O", "count": 1, "place_Å": "-1.04 1.61 -0.90", "from_the_nearest_atom_with_the_most_spin_Å": 2.12, "neighbours": "3 Hf at 2.05 to 2.17 Å and 1 Pd at 2.12 Å", "spin_on_each_atom": {"HSE06": 0.035, "DD-PBE0": 0.036, "r²SCAN": 0.039, "PBEsol": 0.044}, "spin_in_its_sphere_in_HSE06": {"s": 0.004, "p": 0.024}, "isotropic_a_MHz": {"HSE06": -34.4, "DD-PBE0": -34.2, "r²SCAN": -35.7, "PBEsol": -31.8}, "core's_part_of_a_in_HSE06_MHz": 3.82, "axial_b_MHz": {"HSE06": -5.89, "DD-PBE0": -5.98, "r²SCAN": -6.5, "PBEsol": -6.75}, "principal_values_in_HSE06_MHz": [-46.2, -28.7, -28.3], "axis_of_b_in_HSE06": "-0.54 0.60 -0.59", "quadrupole_coupling_eQVzz/h_MHz": {"HSE06": -0.87, "DD-PBE0": -0.9, "r²SCAN": -0.94, "PBEsol": -1.3}, "η_in_HSE06": 0.37}, {"nucleus": "¹⁷O", "count": 1, "place_Å": "3.89 1.50 1.86", "from_the_nearest_atom_with_the_most_spin_Å": 4.56, "neighbours": "4 Hf at 2.08 to 2.32 Å", "spin_on_each_atom": {"HSE06": 0.005, "DD-PBE0": 0.005, "r²SCAN": 0.007, "PBEsol": 0.009}, "spin_in_its_sphere_in_HSE06": {"p": 0.003}, "isotropic_a_MHz": {"HSE06": -3.56, "DD-PBE0": -3.64, "r²SCAN": -4.5, "PBEsol": -4.59}, "core's_part_of_a_in_HSE06_MHz": 0.54, "axial_b_MHz": {"HSE06": -0.82, "DD-PBE0": -0.85, "r²SCAN": -1.03, "PBEsol": -1.24}, "principal_values_in_HSE06_MHz": [-5.21, -2.75, -2.73], "axis_of_b_in_HSE06": "0.97 0.07 0.22", "quadrupole_coupling_eQVzz/h_MHz": {"HSE06": -0.76, "DD-PBE0": -0.74, "r²SCAN": -0.71, "PBEsol": -0.67}, "η_in_HSE06": 0.4}, {"nucleus": "¹⁷⁷Hf", "count": 1, "place_Å": "2.66 2.52 0.23", "from_the_nearest_atom_with_the_most_spin_Å": 3.67, "neighbours": "7 O at 1.95 to 2.29 Å", "spin_on_each_atom": {"HSE06": 0.007, "DD-PBE0": 0.007, "r²SCAN": 0.009, "PBEsol": 0.011}, "spin_in_its_sphere_in_HSE06": {"d": 0.006}, "isotropic_a_MHz": {"HSE06": 4.46, "DD-PBE0": 4.79, "r²SCAN": 4.6, "PBEsol": 7.15}, "axial_b_MHz": {"HSE06": -0.36, "DD-PBE0": -0.38, "r²SCAN": -0.41, "PBEsol": -0.57}, "principal_values_in_HSE06_MHz": [5.13, 4.53, 3.73]}, {"nucleus": "¹⁷⁷Hf", "count": 1, "place_Å": "0.20 -2.22 -1.88", "from_the_nearest_atom_with_the_most_spin_Å": 2.91, "neighbours": "7 O at 2.05 to 2.32 Å", "spin_on_each_atom": {"HSE06": -0.004, "DD-PBE0": -0.004, "r²SCAN": -0.004, "PBEsol": -0.002}, "spin_in_its_sphere_in_HSE06": {"d": -0.003}, "isotropic_a_MHz": {"HSE06": -4.15, "DD-PBE0": -4.12, "r²SCAN": -4.53, "PBEsol": -3.99}, "axial_b_MHz": {"HSE06": 0.23, "DD-PBE0": 0.23, "r²SCAN": 0.26, "PBEsol": 0.27}, "principal_values_in_HSE06_MHz": [-4.56, -4.21, -3.7], "axis_of_b_in_HSE06": "0.04 -0.45 0.89"}], "agreement_between_methods": {"about": "Each is against HSE06. The overlap is 1 − Σ|s − s′|/Σ(|s| + |s′|) over all atoms, and is 1 where their spins are the same. The counts and the mean are over the shells above that have a principal value of 5 MHz or more in HSE06, and the mean is of the changes' sizes, in the principal value whose axis lies nearest to that of HSE06's largest. DD-PBE0 has nearly HSE06's share of exact exchange in this host, so their agreement is little test.", "DD-PBE0": {"overlap_of_the_atoms'_spins": 0.99, "shells_with_the_same_sign_of_a": "7 of 7", "same_strongest_shell": true, "mean_change_in_the_largest_principal_value_percent": 2}, "r²SCAN": {"overlap_of_the_atoms'_spins": 0.96, "shells_with_the_same_sign_of_a": "7 of 7", "same_strongest_shell": true, "mean_change_in_the_largest_principal_value_percent": 9}, "PBEsol": {"overlap_of_the_atoms'_spins": 0.91, "shells_with_the_same_sign_of_a": "7 of 7", "same_strongest_shell": true, "mean_change_in_the_largest_principal_value_percent": 18}}, "host_crystal": {"space_group": "P2_1/c", "primitive_cell_Å": ["5.1136 0.0000 -0.0068", "0.0000 5.1816 0.0000", "-0.8647 0.0000 5.2237"], "supercell_matrix": [[-1, 2, -1], [1, 2, 1], [2, -1, -1]], "nearest_image_Å": 12.4}, "run_times": ["a rough start in PBEsol or PBEsol+U, an HSE06 relaxation, and the couplings in HSE06 and then in the three other methods, in VASP (144 atoms): 9,741 s on 16 vCPUs (AMD EPYC)."]}